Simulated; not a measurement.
{"material": "amorphous SiO₂/largely crystalline HfO₂ with an oxide layer of Mo, at 10.9×10¹⁴ cations/cm²", "family": "thinner and thicker dipole layers between amorphous silica and largely crystalline hafnia", "design": {"dopant": "Mo", "codopant": null, "share": 50, "cations": 12}, "added_cations_1e14_per_cm2": {"Mo": 10.88}, "method": "Learned potentials made this structure. NEP89 quenched the two films, and PET-MAD relaxed them, and then, with every mass set to 25 u, melted the middle of the stack at 5000 K, held it at 3200 K for 4.5 ps, cooled it to 1400 K in 9 ps and then to 100 K, and relaxed it. r²SCAN at 500 eV (PAW, Γ point, dipole correction) then relaxed it for up to 12 steps, towards 0.12 eV/Å. Atoms tagged 0 stayed where the potentials put them, and those tagged 2 moved as one body. The undoped stacks' and crystalline oxides' values were calculated beforehand in the DFT code, with the same PAW files. A threshold shift is the vacuum step of a blank, which is the same stack with a layer of HfO₂, less this stack's. The blank's layer has as many cations as this one. What HSE06 adds to the blank is taken from a blank with eight. No cell was tested for whether bonds still join the silica to the hafnia.", "check_against_measurements": "At this dose the method failed its check. With La, Al and Y, mean shifts from the blank were 0.37 V off, where predicting no shift gives 0.29, though the three came out in the measured order. From the stack with no layer, which wasn't the check's zero, they were 0.20 V off. The measured values were interpolated or scaled from other doses, and the other elements and quantities are unchecked at this one. No measured shift was compared for Mo.", "limits": "There is no silicon channel, gate metal or fixed charge, and the layer was put at the interface by hand. The potentials have no explicit long-range electrostatics. PET-MAD's energies favour large dipoles more than r²SCAN's do, so it probably exaggerates differences between layers. The slab's free faces can set its gap. The melt's height is fixed by an assumed volume for each oxide, which the added thickness mostly repeats.", "note": "This is one small glass. Its step scatters from glass to glass by 0.6 to 1.2 V, depending on the layer, so only the mean of many is a prediction. A state's shares are as the DFT code divides it among the atoms, and another division would give other shares.", "zero_of_the_shifts": "The blank only adds HfO₂ to HfO₂, which should shift nothing, yet its vacuum step lies 0.41 ± 0.05 V from that of the stack with no layer, for an unknown cause. So the zero of these shifts is unsure by about that much, and those from the blank were mostly more negative than the measured ones.", "threshold_shift_of_all_cells_V": {"mean": -0.455, "standard_error": 0.092, "cells": 126, "mean_from_the_stack_with_no_layer": -0.041}, "r2SCAN": {"vacuum_step_hafnia_less_silica_eV": -0.136, "slab_gap_eV": 2.112, "highest_filled_state_shares": {"O": 0.95, "Si": 0.0, "Hf": 0.05, "Mo": 0.0}, "lowest_empty_state_shares": {"O": 0.34, "Si": 0.0, "Hf": 0.04, "Mo": 0.62}, "threshold_shift_V": -1.302, "largest_force_left_eV_per_angstrom": 0.181, "dopants": {"Mo": {"effective_coordination_number": 3.96, "oxygen_bond_angstrom": 1.796, "share_of_its_oxygens_on_Si": 0.13, "share_of_its_oxygens_on_Hf": 0.43}}, "Si_O_Si_bridges": 44, "oxygens_on_one_Si": 7, "O_O_bonds": 0}, "structure_from_the_learned_potentials": {"cell_angstrom": [10.5, 10.5, 33.0], "elements": "O Si Si O O Si Si O O Si O O O O O O Si Si O O O O O Si O O O O O Si O O Si Si Si O O O O O Si O Si O O Si O Si O O O O O O Si Si Si O Si O Si O O O O O Si Si Si O O O O O Hf O O O O O Hf O Hf O Hf O O O O Hf O O O O O Hf O Hf Hf O Hf O O Hf Hf O O O O Hf O O Hf O O Hf Hf O Hf Hf O Hf Hf O O O Hf O O O O Hf O Hf O O Hf Hf O O O O O O O O O O O O O O O O Mo Mo Mo O O O O Mo Mo O O O O O O O O O O O Mo O O Mo O O O O O Mo Mo Mo O O O O Mo Mo", "tags": "100010010110110111110011000011111010011100101100100110011100101100100111222212212121221211222221122221211212112212211212111111212112211222111111111111111111111111111111111111111111111111111111", "positions_angstrom": [[2.195, 4.522, 10.247], [0.858, 0.258, 6.618], [0.683, 7.931, 6.27], [0.767, 7.976, 7.9], [0.069, 3.748, 11.753], [5.648, 7.048, 6.524], [1.409, 3.101, 6.683], [1.667, 5.631, 12.589], [6.904, 7.275, 5.472], [3.626, 1.084, 11.555], [8.563, 3.534, 13.544], [8.52, 2.298, 8.145], [6.097, 1.929, 13.752], [7.856, 10.322, 11.239], [2.857, 6.079, 7.99], [5.012, 0.223, 11.416], [1.443, 9.42, 11.797], [8.937, 3.752, 11.993], [8.703, 8.05, 15.718], [1.78, 8.849, 10.283], [10.346, 3.455, 6.424], [1.143, 9.414, 5.736], [0.114, 6.095, 10.486], [9.154, 9.385, 10.967], [4.306, 6.373, 5.868], [8.108, 4.556, 6.924], [7.948, 8.412, 7.557], [8.141, 2.042, 5.672], [8.69, 7.825, 11.09], [7.615, 2.583, 9.492], [10.368, 9.77, 11.976], [4.206, 6.344, 10.534], [4.813, 6.081, 12.162], [8.178, 8.204, 5.936], [6.395, 0.109, 10.578], [1.36, 10.481, 8.14], [1.685, 6.778, 5.742], [3.139, 1.724, 10.094], [6.237, 9.378, 9.526], [1.786, 8.288, 12.839], [8.206, 0.493, 6.226], [6.148, 6.028, 7.672], [7.677, 4.044, 14.831], [6.993, 0.261, 7.32], [8.039, 6.4, 19.322], [2.218, 6.89, 13.449], [1.627, 2.932, 8.27], [8.802, 3.104, 6.749], [9.868, 9.528, 9.506], [5.395, 8.51, 7.254], [6.852, 3.969, 9.175], [8.425, 2.675, 10.896], [4.833, 4.504, 12.208], [9.749, 0.4, 6.74], [2.838, 5.842, 6.396], [2.773, 3.082, 9.387], [8.992, 6.345, 10.545], [8.385, 5.205, 11.513], [6.639, 9.308, 7.989], [1.596, 1.596, 6.05], [0.961, 5.004, 11.324], [2.412, 4.269, 6.11], [6.246, 6.785, 12.544], [6.485, 1.477, 9.728], [9.667, 7.594, 5.746], [8.064, 9.692, 5.231], [3.497, 5.47, 9.386], [0.899, 9.18, 8.991], [7.376, 5.182, 8.241], [8.402, 6.112, 9.063], [8.249, 5.353, 15.648], [4.052, 3.993, 8.938], [4.532, 6.494, 25.958], [4.202, 8.244, 27.769], [3.054, 9.994, 27.343], [7.011, 4.744, 27.722], [5.879, 4.728, 24.1], [9.455, 8.247, 27.766], [7.054, 9.998, 25.763], [0.982, 4.775, 24.188], [0.39, 1.245, 26.236], [7.346, 8.99, 13.596], [5.647, 4.744, 26.244], [0.578, 8.107, 24.041], [3.057, 2.994, 27.34], [1.759, 4.75, 27.719], [9.445, 1.03, 20.475], [7.06, 6.488, 25.761], [5.846, 10.09, 22.237], [7.175, 9.924, 23.708], [4.53, 2.994, 25.95], [4.528, 9.997, 25.958], [9.781, 6.498, 25.953], [1.758, 1.245, 27.709], [9.454, 4.75, 27.769], [1.898, 10.018, 23.619], [3.667, 3.26, 22.784], [8.31, 6.495, 27.346], [5.645, 1.247, 26.248], [9.452, 1.24, 27.764], [8.308, 2.996, 27.351], [1.844, 4.783, 21.925], [1.804, 2.998, 25.756], [1.791, 2.966, 23.642], [7.386, 6.347, 23.543], [7.06, 2.995, 25.765], [8.41, 1.012, 23.284], [9.78, 2.999, 25.961], [1.475, 5.782, 19.419], [7.182, 8.188, 19.993], [9.774, 9.995, 25.948], [7.013, 8.244, 27.715], [7.848, 6.837, 17.207], [1.804, 9.992, 25.756], [1.809, 6.494, 25.756], [7.374, 3.166, 23.616], [9.867, 8.208, 22.255], [4.199, 1.249, 27.768], [4.606, 8.402, 22.463], [3.056, 6.494, 27.344], [2.329, 3.059, 19.524], [4.558, 1.258, 22.648], [1.946, 6.51, 23.552], [0.889, 2.455, 21.804], [4.222, 1.329, 20.471], [8.578, 9.03, 20.983], [0.395, 4.749, 26.242], [9.029, 6.327, 21.926], [1.761, 8.247, 27.713], [8.936, 0.23, 15.126], [3.021, 1.244, 23.972], [8.308, 9.994, 27.345], [7.011, 1.249, 27.724], [8.417, 4.872, 20.645], [0.528, 1.385, 24.097], [4.201, 4.74, 27.763], [0.394, 8.248, 26.238], [5.643, 8.246, 26.244], [3.941, 6.024, 22.873], [3.925, 0.25, 17.745], [5.863, 8.231, 24.13], [8.395, 8.259, 23.655], [8.423, 4.795, 24.092], [3.138, 7.289, 18.218], [5.922, 2.794, 22.175], [0.157, 4.55, 15.061], [3.811, 0.457, 14.736], [10.096, 3.997, 19.915], [3.669, 2.322, 12.522], [1.216, 7.314, 21.681], [1.432, 6.879, 14.877], [5.868, 6.641, 17.925], [7.703, 3.695, 18.862], [3.862, 5.55, 16.191], [9.826, 1.441, 22.036], [10.226, 6.143, 15.316], [7.367, 2.346, 17.778], [9.14, 6.692, 13.731], [6.364, 7.198, 15.482], [6.237, 4.518, 14.351], [3.988, 8.409, 15.878], [4.891, 4.566, 22.152], [1.335, 4.159, 20.324], [10.013, 6.339, 17.073], [3.635, 7.801, 20.712], [1.217, 8.836, 19.456], [3.816, 6.77, 13.266], [7.658, 2.948, 16.068], [6.81, 5.0, 21.897], [5.938, 1.215, 24.185], [4.524, 4.76, 20.518], [3.059, 8.229, 23.822], [8.8, 3.125, 22.036], [6.781, 1.294, 19.59], [4.353, 6.936, 16.976], [8.479, 0.963, 17.7], [2.401, 0.163, 12.022], [8.948, 9.823, 16.546], [3.346, 10.065, 22.2], [6.249, 7.452, 21.616], [7.843, 8.68, 18.008], [0.066, 9.696, 16.989], [6.219, 10.249, 16.055], [5.182, 0.669, 19.187], [2.086, 7.485, 19.942], [4.921, 3.163, 13.718], [3.993, 3.15, 15.128], [5.603, 2.052, 17.651], [0.265, 10.127, 22.304], [5.541, 9.439, 19.494], [4.503, 10.192, 16.068], [7.365, 7.377, 13.989]]}, "structure_after_r2SCAN": {"cell_angstrom": [10.5, 10.5, 33.0], "elements": "O Si Si O O Si Si O O Si O O O O O O Si Si O O O O O Si O O O O O Si O O Si Si Si O O O O O Si O Si O O Si O Si O O O O O O Si Si Si O Si O Si O O O O O Si Si Si O O O O O Hf O O O O O Hf O Hf O Hf O O O O Hf O O O O O Hf O Hf Hf O Hf O O Hf Hf O O O O Hf O O Hf O O Hf Hf O Hf Hf O Hf Hf O O O Hf O O O O Hf O Hf O O Hf Hf O O O O O O O O O O O O O O O O Mo Mo Mo O O O O Mo Mo O O O O O O O O O O O Mo O O Mo O O O O O Mo Mo Mo O O O O Mo Mo", "tags": "100010010110110111110011000011111010011100101100100110011100101100100111222212212121221211222221122221211212112212211212111111212112211222111111111111111111111111111111111111111111111111111111", "positions_angstrom": [[2.391, 4.53, 10.172], [0.858, 0.258, 6.618], [0.683, 7.931, 6.27], [0.767, 7.976, 7.9], [0.339, 3.719, 11.593], [5.648, 7.048, 6.524], [1.409, 3.101, 6.683], [1.786, 5.829, 12.35], [6.904, 7.275, 5.472], [3.651, 1.092, 11.519], [8.982, 3.292, 13.413], [8.52, 2.298, 8.145], [6.469, 1.765, 13.005], [7.873, 10.216, 11.261], [2.857, 6.079, 7.99], [4.969, 0.133, 11.36], [1.505, 9.444, 11.78], [9.22, 3.635, 11.868], [9.139, 7.67, 15.517], [1.791, 8.824, 10.272], [10.346, 3.455, 6.424], [1.143, 9.414, 5.736], [0.215, 6.024, 10.261], [9.194, 9.312, 11.002], [4.306, 6.373, 5.868], [8.108, 4.556, 6.924], [7.948, 8.412, 7.557], [8.141, 2.042, 5.672], [8.813, 7.721, 11.088], [7.646, 2.583, 9.495], [10.413, 9.633, 12.025], [4.472, 6.249, 10.391], [5.06, 5.992, 12.018], [8.178, 8.204, 5.936], [6.417, 0.084, 10.621], [1.36, 10.481, 8.14], [1.685, 6.778, 5.742], [3.283, 1.772, 10.039], [6.262, 9.385, 9.522], [2.112, 8.434, 12.835], [8.206, 0.493, 6.226], [6.148, 6.028, 7.672], [8.088, 3.755, 14.698], [6.993, 0.261, 7.32], [8.47, 6.065, 19.095], [2.478, 6.957, 13.289], [1.627, 2.932, 8.27], [8.802, 3.104, 6.749], [9.882, 9.526, 9.536], [5.395, 8.51, 7.254], [6.852, 3.969, 9.175], [8.635, 2.607, 10.775], [5.033, 4.423, 12.144], [9.749, 0.4, 6.74], [2.838, 5.842, 6.396], [2.867, 3.08, 9.29], [9.108, 6.27, 10.469], [8.596, 5.076, 11.428], [6.639, 9.308, 7.989], [1.596, 1.596, 6.05], [1.122, 5.043, 11.165], [2.412, 4.269, 6.11], [6.513, 6.65, 12.39], [6.535, 1.478, 9.812], [9.667, 7.594, 5.746], [8.064, 9.692, 5.231], [3.652, 5.434, 9.28], [0.899, 9.18, 8.991], [7.376, 5.182, 8.241], [8.399, 6.12, 9.038], [8.68, 5.016, 15.542], [4.124, 3.961, 8.73], [5.003, 6.046, 25.616], [4.673, 7.795, 27.427], [3.524, 9.546, 27.001], [7.482, 4.296, 27.381], [6.342, 4.294, 23.75], [9.926, 7.798, 27.424], [7.525, 9.549, 25.422], [1.46, 4.313, 23.837], [0.861, 0.796, 25.895], [7.823, 8.742, 13.466], [6.118, 4.295, 25.903], [1.041, 7.661, 23.692], [3.528, 2.545, 26.999], [2.23, 4.301, 27.377], [9.986, 0.615, 20.111], [7.53, 6.04, 25.42], [6.313, 9.625, 21.877], [7.655, 9.504, 23.355], [5.001, 2.546, 25.608], [4.999, 9.548, 25.617], [10.252, 6.049, 25.612], [2.228, 0.796, 27.367], [9.925, 4.301, 27.428], [2.366, 9.567, 23.286], [4.098, 2.826, 22.38], [8.781, 6.046, 27.004], [6.116, 0.798, 25.906], [9.923, 0.792, 27.423], [8.779, 2.547, 27.01], [2.278, 4.479, 21.545], [2.275, 2.55, 25.415], [2.276, 2.508, 23.317], [7.858, 5.934, 23.234], [7.531, 2.546, 25.423], [8.893, 0.596, 22.941], [10.251, 2.55, 25.619], [1.954, 5.44, 19.042], [7.587, 7.851, 19.778], [10.245, 9.546, 25.606], [7.484, 7.795, 27.373], [8.288, 6.46, 17.058], [2.275, 9.543, 25.414], [2.28, 6.045, 25.415], [7.858, 2.725, 23.267], [10.33, 7.797, 21.952], [4.67, 0.8, 27.427], [5.059, 7.937, 22.171], [3.527, 6.045, 27.002], [2.855, 2.732, 19.189], [5.025, 0.808, 22.309], [2.405, 6.05, 23.207], [1.36, 2.069, 21.462], [4.638, 0.882, 20.166], [8.987, 8.68, 20.761], [0.866, 4.3, 25.9], [9.538, 5.917, 21.61], [2.232, 7.798, 27.372], [9.405, -0.171, 14.918], [3.498, 0.796, 23.638], [8.779, 9.545, 27.003], [7.481, 0.8, 27.382], [8.911, 4.456, 20.365], [1.001, 0.948, 23.741], [4.672, 4.292, 27.422], [0.865, 7.799, 25.896], [6.113, 7.797, 25.903], [4.382, 5.571, 22.567], [4.302, -0.063, 17.429], [6.337, 7.797, 23.799], [8.876, 7.835, 23.359], [8.889, 4.355, 23.74], [3.678, 6.858, 17.851], [6.378, 2.351, 21.852], [0.662, 4.344, 14.826], [3.972, 0.078, 14.351], [10.58, 3.61, 19.559], [3.805, 2.289, 12.534], [1.713, 6.982, 21.306], [1.764, 6.805, 14.739], [6.317, 6.131, 17.596], [8.135, 3.323, 18.601], [4.318, 5.237, 15.72], [10.33, 1.022, 21.683], [10.645, 5.903, 15.146], [7.763, 1.95, 17.563], [9.501, 6.364, 13.552], [6.743, 6.92, 15.259], [6.684, 4.26, 14.134], [4.421, 8.118, 15.595], [5.373, 4.128, 21.842], [1.816, 3.815, 19.953], [10.471, 6.013, 16.903], [4.206, 7.307, 20.367], [1.9, 8.519, 19.08], [4.051, 6.744, 13.051], [8.021, 2.584, 15.837], [7.294, 4.54, 21.574], [6.405, 0.744, 23.835], [5.051, 4.374, 20.208], [3.516, 7.772, 23.506], [9.268, 2.694, 21.674], [7.206, 0.872, 19.276], [4.865, 6.564, 16.584], [8.902, 0.581, 17.414], [2.293, 0.318, 11.869], [9.435, 9.444, 16.353], [3.809, 9.597, 21.879], [6.757, 6.987, 21.371], [8.259, 8.342, 17.77], [0.555, 9.303, 16.764], [6.473, 10.103, 15.579], [5.576, 0.265, 18.852], [2.627, 7.106, 19.615], [5.343, 2.944, 13.498], [4.813, 2.545, 15.059], [5.998, 1.716, 17.423], [0.736, 9.707, 21.966], [5.943, 9.031, 19.129], [4.778, 9.933, 15.691], [7.76, 7.114, 13.789]]}, "run_times": ["melt and quench of 2 cells with the learned potential PET-MAD, 64 runs (192 atoms): 2,609 to 7,186 s each on 4 vCPUs (AMD EPYC, Intel Xeon).", "r²SCAN relaxation, 127 runs (192 atoms): 134 to 1,825 s each on 16 vCPUs (AMD EPYC, Intel Xeon).", "HSE06 single point, 4 runs (192 atoms): 673 to 874 s each on 16 vCPUs (AMD EPYC)."]}